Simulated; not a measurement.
{"formula": "NiGe", "space_group": "P4/nmm", "property": "orbital make-up of the electronic states", "method": {"name": "r²SCAN, with Löwdin's projections of the states", "program": "our DFT code", "known_error": "In our tests on 61 crystals, our DFT code and VASP agreed within 0.05 eV on a centre and 1 point on a share nine times in ten, but another choice of orbitals often changes a share by 10 to 60% of itself, and typically moves a centre by 0.1 eV, or by 0.3 for an early metal's d and 0.7 for a metal's p."}, "notes": ["Our DFT code projects the states on free atoms' orbitals, made orthogonal by Löwdin's method, and our own script averages over energy, so counts and shares are approximate.", "A shell's centre is the mean energy of the middle 80% of its filled states, over all its element's atoms, and its marks are the means around their 10% and 90% points. Its count includes its share of the bonds, so a formally empty shell has one too.", "Energies are from the Fermi level, and states are counted down to −12 eV, or −17 for Ge 4s and Ge 4p. A shell may have gaps between its marks, so its centre is a mean and needn't be a level. Weight in a distant band can pull a mark far out, and the centre too.", "Densities of states are of both spins, and are converged to about 5%, except beside narrow peaks and in dips. Those at the Fermi level are averaged over about 0.1 eV, so beside a steep edge they take in its tail.", "The rest of the states lies in shells that aren't named, such as most elements' outer s, or in no orbital, as between the atoms. Most metals' empty p shells aren't projected on, so their neighbours' counts and shares take in part of that weight."], "structure": {"origin_choice": 2, "cell": {"a": 3.297, "c": 4.77}, "sites": [["Ni", "2c", 0.25, 0.25, 0.1575], ["Ge", "2c", 0.25, 0.25, 0.6667]], "relaxed_in": "r²SCAN", "starting_structure": "a calculated one from the Alexandria database"}, "values": {"filled_shells": {"Ni 3d": {"electrons_per_atom": 8.9, "centre_eV": -2.54, "lower_mark_eV": -4.2, "upper_mark_eV": -1.5}, "Ge 4s": {"electrons_per_atom": 1.5, "centre_eV": -9.34, "lower_mark_eV": -12.7, "upper_mark_eV": -3.6}, "Ge 4p": {"electrons_per_atom": 2.9, "centre_eV": -4.69, "lower_mark_eV": -9.7, "upper_mark_eV": -1.5}}, "states_at_the_fermi_level_per_eV_per_atom": 0.29, "mean_states_per_eV_per_atom_in_ranges_from_the_fermi_level": {"−1.5 to 0 eV": 0.4, "−0.3 to 0 eV": 0.23, "0 to 0.3 eV": 0.38, "0 to 1.5 eV": 0.39}, "shares_at_the_fermi_level_percent": {"Ni 3d": 53, "Ge 4p": 34, "Ge 4s": 9, "the rest": 4}, "states_at_the_fermi_level_per_eV_per_atom_of_its_element": {"Ni 3d": 0.31, "Ge 4s": 0.05, "Ge 4p": 0.19}}, "ground_state": {"method": "r²SCAN", "program": "our DFT code", "energy_above_hull_meV_per_atom": 122, "magnetic_order": "none"}, "notes_on_the_results": {"notes": ["Within 1.5 eV of the Fermi level the density of states, per eV and atom and averaged over about 0.1 eV, is highest (1.66) at the lower end of that range. Within 1.5 eV of the Fermi level it is lowest (0.19) at −0.60 eV.", "The remaining notes are on the crystal's structure and ground state.", "The crystal lies 122 meV per atom above another structure of this formula, a measured one (COD 9008935) in space group Pnma."]}, "run_times": {"this_property": ["Our DFT code, r²SCAN single point with density of states (4 atoms, 968 k-points, 5,600-point k-mesh for the density of states): 23 s on 4 vCPUs (AMD EPYC)."]}}